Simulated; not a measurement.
{"formula": "Ba5PdI4", "space_group": "C2/m", "property": "magnetic ground state among collinear orders", "method": {"name": "r²SCAN+rVV10", "program": "dft", "known_error": "On oxides and halides that come out as metals without a U in our tests, it told rightly whether a magnet has a net moment or is an antiferromagnet in 25 of 44, and gave moments to 32 of 38 that have no magnetic order. Its competing phases and elements may have used any of our builds. Put on one zero, their energies agreed within 0.13 meV per atom in nine of ten, but about one magnetic run in fifty ended in another state."}, "notes": ["The moments are spins alone, and a site's is that within a sphere whose radius is about 0.4 of its atom's shortest bond.", "A label such as Ba1 counts that element's sites, in the structure's order.", "The values with spin–orbit coupling rest on a further run, with no atom moved and the spins started along c. All the others leave it out.", "Without a U, r²SCAN+rVV10 can turn an insulating oxide or halide with moments into a metal.", "r²SCAN+rVV10 can give a metal moments that are too large, or that the real one lacks, and can choose the wrong order."], "caution": "Some of these results are doubtful; see the notes after them.", "values": {"magnetic_order": "antiferromagnetic", "kind_of_order_is_decided_in_this_method": true, "net_moment_μB_per_formula_unit": 0.0, "site_moments_μB": {"Ba1": [0.16, -0.16], "Ba2": [0.14, -0.14], "Ba3": [0.08, -0.08], "I2": [0.03, -0.03]}, "with_spin_orbit": {"sizes_of_spin_moments_μB": {"Ba": 0.12}}, "without_it_on_the_same_k_points": {"sizes_of_spin_moments_μB": {"Ba": 0.12}}, "list_of_orders": [{"order": "the ground state's order (spins opposed in half of the Ba–Ba pairs at 8.48 Å)", "energy_meV_per_magnetic_atom": -17.2}, {"order": "parallel spins (0.1 μB on Ba)", "energy_meV_per_magnetic_atom": -2.2}, {"order": "parallel spins", "energy_meV_per_magnetic_atom": 0}, {"order": "no moments", "energy_meV_per_magnetic_atom": 17.6}]}, "structure": {"cell": {"a": 15.166, "b": 6.905, "c": 10.826, "beta": 132.69}, "sites": [["Ba", "2a", 0, 0, 0], ["Ba", "4i", 0.2268, 0, 0.8376], ["Ba", "4i", 0.4129, 0, 0.6551], ["Pd", "2b", 0, 0.5, 0], ["I", "4i", 0.0975, 0, 0.413], ["I", "4i", 0.3143, 0, 0.2453]], "relaxed_in": "r²SCAN+rVV10", "starting_structure": "a calculated one from the Alexandria database"}, "ground_state": {"method": "r²SCAN+rVV10", "program": "dft", "energy_above_hull_meV_per_atom": 8}, "notes_on_the_results": {"notes": ["By their coarse meshes of k-points, the list's energies can be several meV off.", "The crystal's relaxation began in space group I4/m with 10 atoms in the primitive cell, and didn't keep that symmetry.", "Spins are parallel out to 4.81 Å, and opposed in all of the Ba2–Ba2 pairs at 5.71 Å and in none at 6.44 Å. The spins form (001) layers 1.3 to 5.4 Å apart, three up and three down.", "This is the lowest state found from five collinear starts. The list's distances and energies, per magnetic atom, are from rougher runs with fewer k-points, on the structure relaxed from parallel spins. With the two compared states relaxed and with the full k-points, this state lies 23 meV per magnetic atom below the state that is the list's zero. The atoms that count as magnetic here are 3/5 of the Ba."]}}